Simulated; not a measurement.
{"formula": "Cs3Rb3VBr8", "space_group": "R-3m", "property": "magnetic ground state among collinear orders", "method": {"name": "r²SCAN+U+rVV10 (U = 1 eV on V)", "program": "dft", "known_error": "On oxides and halides with a U in our tests, it told rightly whether a magnet has a net moment or is an antiferromagnet in 158 of 184, missed measured ordered moments by 0.3 μB on average, and gave an order to 10 of 11 that really have none. Its competing phases and elements may have used any of our builds. Put on one zero, their energies agreed within 0.13 meV per atom in nine of ten, but about one magnetic run in fifty ended in another state."}, "notes": ["The moments are spins alone, and a site's is that within a sphere whose radius is about 0.4 of its atom's shortest bond.", "In our tests on five chlorides and bromides, the gap in r²SCAN with a U was up to 1.5 eV too narrow."], "caution": "Some of these results are doubtful; see the notes after them.", "values": {"magnetic_order": "ferromagnetic", "kind_of_order_is_decided_in_this_method": false, "net_moment_μB_per_formula_unit": 3.0, "magnetisation_T": 0.054, "site_moments_μB": {"V": 2.65}, "list_of_orders": [{"order": "spins opposed in 2/3 of the V–V pairs at 9.58 Å and 2/3 at 9.89 Å", "energy_meV_per_magnetic_atom": -0.1}, {"order": "spins opposed in 2/3 of the V–V pairs at 9.58 Å and 1/3 at 9.89 Å", "energy_meV_per_magnetic_atom": -0.1}, {"order": "spins opposed in none of the V–V pairs at 9.58 Å and all at 9.89 Å", "energy_meV_per_magnetic_atom": -0.1}, {"order": "parallel spins", "energy_meV_per_magnetic_atom": 0}]}, "structure": {"cell": {"a": 9.583, "c": 24.576}, "sites": [["Cs", "9d", 0.5, 0, 0.5], ["Rb", "9e", 0.5, 0, 0], ["V", "3a", 0, 0, 0], ["Br", "6c", 0, 0, 0.2557], ["Br", "18h", 0.1345, 0.8655, 0.0633]], "relaxed_in": "r²SCAN+U+rVV10 (U = 1 eV on V)", "starting_structure": "a calculated one from the Alexandria database"}, "ground_state": {"method": "r²SCAN+U+rVV10", "program": "dft", "energy_above_hull_meV_per_atom": 72}, "notes_on_the_results": {"notes": ["By their coarse meshes of k-points, the list's energies can be several meV off.", "The magnetic order is undecided, since the lowest states are too close to rank with confidence. One of them has opposed spins and no net moment, and the values are for another. The spins lie 9.6 Å or more apart and hardly couple, so they would be paramagnetic at all but the lowest temperatures.", "This is the lowest state found from five collinear starts. The list's distances and energies, per V, are from rougher runs with fewer k-points, on the structure relaxed from parallel spins. With the full k-points, and relaxed only where that promised a gain, the best other state lies within 0.1 meV per V of it. In the rougher runs, an opposed order at −0.1 meV per V has a gap in r²SCAN+U+rVV10 that is 0.07 eV wider than parallel spins'. The list leaves out the state without moments, which lies at +3359."]}}